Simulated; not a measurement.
{"formula": "Na2Sn2Ge2O7", "space_group": "P-3", "property": "band gap", "method": {"name": "HSE06, without phonons or spin–orbit coupling, but for the values that name the coupling", "program": "dft", "known_error": "In our tests on 31 oxides and halides of Zn, Cd, Ga, In, Ge, Sn or Sb, HSE06's gap was nearly always narrower than the measured one, by 0.55 eV on average."}, "notes": ["HSE06's band edges were sought on its k-mesh, at points where the ground state's bands lie at or near their edges, and where its own levels pointed to a narrower gap. So a place that symmetry doesn't fix is usually taken from those bands, and is only rough.", "The change that spin–orbit coupling makes to the gap is from HSE06 made self-consistent with it.", "Coordinates of k are in the reciprocal axes of the conventional cell."], "structure": {"cell": {"a": 5.495, "c": 7.433}, "sites": [["Na", "2d", "1/3", "2/3", 0.4351], ["Sn", "2d", "1/3", "2/3", 0.8682], ["Ge", "2c", 0, 0, 0.2386], ["O", "1a", 0, 0, 0], ["O", "6g", 0.0771, 0.3358, 0.693]], "relaxed_in": "r²SCAN", "starting_structure": "a calculated one, made by putting other elements into a structure from the Materials Project or the Crystallography Open Database and relaxing it with the learned potential PET-OMat"}, "values": {"band_gap_eV": 2.74, "gap_type": "indirect", "valence_top_at": "Γ", "conduction_bottom_at": "near k = (0.67, −0.33, 0.1)", "least_direct_gap_eV": 3.8, "least_direct_gap_at": "near k = (0.02, 0.08, 0.49)", "band_gap_with_spin_orbit_eV": 2.74, "least_direct_gap_with_spin_orbit_eV": 3.78}, "ground_state": {"method": "r²SCAN", "program": "dft", "energy_above_hull_meV_per_atom": 0, "band_gap_eV": 2.31, "band_gap_with_spin_orbit_eV": 2.3, "magnetic_order": "none"}, "run_times": {"this_property": ["HSE06 single point with band energies, 2 runs (13 atoms): 12 s (48 k-points, bands at 5 k-points) and 17 s (18 k-points, bands at 2 k-points) on 16 vCPUs.", "HSE06+SOC single point with band energies (13 atoms, 18 k-points, bands at 2 k-points): 2.2 min on 16 vCPUs (Intel Xeon).", "Together these used 43 vCPU-minutes."]}}